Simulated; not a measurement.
{"title": "Dissociative adsorption, on bare Pt(111): RuCp₂ dissociates at a C–H bond of a ring", "sort": "dissociative adsorption", "process": "Steps of this sort occur in chemical vapour and atomic layer deposition. These molecules and this surface are one of many combinations that were calculated for comparison, and need not be a working process.", "equation": "RuCp₂ → C₁₀H₉Ru* + H*", "notation": "A star marks what is bound to the surface. Cp is cyclopentadienyl.", "surface": "bare Pt(111)", "molecules": ["RuCp₂, bis(cyclopentadienyl)ruthenium"], "series": [{"series": "on several surfaces: RuCp₂ dissociates at a C–H bond of a ring", "what_changes": "the surface", "here": "bare Pt(111)"}], "method": {"slab": "The slab was cut from the bulk crystal, with 4 atomic layers. The lowest 2 are held at the bulk's places. The cell has r²SCAN+rVV10's own lattice constants. For this record DFT relaxed all but the 32 held atoms of the slab's 64 (Pt₆₄), in a periodic cell of 11.10 by 11.10 Å at 120° (1.07 nm²) that is 27.5 Å high.", "dft": "Plane-wave PAW DFT in our DFT code, with a cutoff of 570 eV (around which the plane waves fade out), a 3×3 mesh of k-points centred on Γ, Gaussian smearing of 0.2 eV and a dipole correction. Each gas is one molecule in a box, at the same cutoff. Structures were converged on r²SCAN+rVV10's own forces, to 0.03 eV/Å unless a doubt says otherwise, by our optimiser, in which a learned potential only chooses the next point. Each energy is then a single point with a search for lower electronic states, magnetic ones included. The values in rev-vdW-DF2 and RPBE are such single points on r²SCAN+rVV10's structures, and not those methods' own minima or saddles. RPBE has no dispersion term, so can put a state that dispersion binds, as it does a large adsorbed molecule, far too high.", "search": "Paths were searched with the potential PET-MAD (PET-MAD-S 1.6, learned from r²SCAN without spin), with D3(BJ) added. From 2 choices of reacting atoms it relaxed 224 poses with the bonds half made, tried to climb from 33 of them to saddles, and drove the bonds from 20 other starts, and found 51 paths, repeats included. The choices were of these sorts: over one Pt atom; with the molecule's H brought to a Pt atom bonded to nine Pt, and its C to a Pt atom bonded to nine Pt. A second learned potential made 160 further searches for saddles and relaxed 200 poses of the adsorbed gas. The path that is given began as the second potential's proposal. 3 of the lowest paths were then tried in DFT. The record gives one that runs downhill from the gas if there is one, and otherwise the lowest, preferring those without side reactions. Each saddle has a negative curvature in DFT, and was followed down on both sides. A lower path, or another reaction altogether, may exist. Any barrier between the gas and the path's start wasn't searched for in DFT.", "zero_point_terms": "They are harmonic, from the vibrations of 8 atoms at and around the reacting bonds, with all the others held. Each is for r²SCAN+rVV10's own states, and needn't suit a method whose value is between others. None is given for a value whose free molecule isn't wholly among those atoms.", "warnings": "The optimiser's points go through the program's interface for dynamics, which can warn of a trajectory's energy whenever the search jumps to an unrelated structure. A real change of electronic state at a given structure shows against its single point, and is then listed as a doubt."}, "known_errors": ["This sort of step missed our check against measurements. Against 10 barriers from the gas to the dissociation of H₂, CH₄ and NH₃ on elemental metals, derived from experiments, r²SCAN+rVV10 was off by 0.34 eV on average (55% of their mean size), and too low in 9. Of 24 differences over 0.3 eV between those cases, r²SCAN+rVV10 had the right sign in 24, and was off by 0.26 eV (35%) on average. Most of the references are for a rigid face, where ours relaxes. That of H₂ on Ru is on the way in from the gas, where ours is a later saddle. No precursor was checked.", "In 97 random steps of this kind, searched with one potential, a second search with twice the tries found a path more than 0.1 eV lower, or one with no barrier, in 16, where barriers averaged 0.9 eV. Three slower ones hadn't ended, and neither search can find a mechanism that wasn't among its routes.", "On our structures, mostly of non-metals, VASP's single points repeated 133 of r²SCAN+rVV10's barriers to 0.008 eV on average (1% of their mean size), and 159 reaction energies to 0.012 eV (1%). A finer k-mesh moved such values by under 0.01 eV on average (under 1%), and by 0.17 eV at most.", "Energies are electronic ones, extrapolated to no smearing, with no zero-point, thermal or entropy terms and no spin–orbit coupling. They hold for this slab and coverage, and the slab's size wasn't varied for this case."], "doubts": ["Some of these results are doubtful; see the notes after them."], "reacting_bonds": {"site_and_mechanism": "over one Pt atom", "bonds_to_break": ["H71–C66"], "pairs_that_the_search_drew_together": ["H71–Pt60", "C66–Pt60"]}, "outcome": "One saddle was found on the path.", "values": [{"quantity": "barrier, for a later part of the step", "definition": "The energy of the saddle less that of the path's start.", "eV": null}, {"quantity": "saddle's energy from the gas, for a later part of the step", "definition": "The energy of the saddle less that of the reactants apart. It's negative where the saddle lies below the gas's level.", "eV": {"r²SCAN+rVV10": -0.99, "rev-vdW-DF2": -0.67, "RPBE": 0.97}, "agreement": "The slab's 2 methods with dispersion agree on the sign, and span 0.32 eV, or 32% of r²SCAN+rVV10's value. RPBE, without dispersion, has the opposite sign to r²SCAN+rVV10."}, {"quantity": "reverse barrier, for a part of the step", "definition": "The energy of the saddle less that of the path's end.", "eV": {"r²SCAN+rVV10": 0.46, "rev-vdW-DF2": 0.38, "RPBE": 0.24}, "agreement": "The slab's 2 methods with dispersion span 0.08 eV, or 17% of r²SCAN+rVV10's value.", "zero_point_term_to_add_eV": {"r²SCAN+rVV10": -0.05}}, {"quantity": "largest rise", "definition": "Each method's own largest rise from one state to a later one, between the reactants and the products, among the states that it calculated. In r²SCAN+rVV10 it's from the path's start to the saddle.", "eV": null}, {"quantity": "adsorption energy", "definition": "The energy of the adsorbed complex less that of the reactants apart. It's negative where the gas binds, before it reacts. Only places near the reacting sites were searched.", "eV": {"r²SCAN+rVV10": -1.06, "rev-vdW-DF2": -0.79, "RPBE": 0.44}, "agreement": "The slab's 2 methods with dispersion agree on the sign, and span 0.27 eV, or 25% of r²SCAN+rVV10's value. RPBE, without dispersion, has the opposite sign to r²SCAN+rVV10."}, {"quantity": "reaction energy", "definition": "The energy of the path's end less that of the reactants apart. It's negative where the step releases energy. The product is the minimum in which this path ends, and may not be the lowest.", "eV": {"r²SCAN+rVV10": -1.46, "rev-vdW-DF2": -1.05, "RPBE": 0.73}, "agreement": "The slab's 2 methods with dispersion agree on the sign, and span 0.41 eV, or 28% of r²SCAN+rVV10's value. RPBE, without dispersion, has the opposite sign to r²SCAN+rVV10."}, {"quantity": "reaction energy to the lowest product found", "definition": "The same equation's energy, to the lowest product of a separate search over sites and conformers, which a learned potential proposed and DFT relaxed. No path to that product was calculated. Its route or site, before it relaxed: over one Pt atom. In it C66 is bonded to C67, C70, Pt60 and Ru65; H71 is bonded to Pt53, Pt56 and Pt57.", "eV": null}], "notes": ["No rate is given, since the barrier or the vibrations that were calculated don't support one."], "states": {"about": "All of these are r²SCAN+rVV10's, unless a key names another method. An atom's number is its place in the cell, and a bonded neighbour is any atom within about 1.3 times the sum of the covalent radii, which at a saddle can be a mere contact. Energies count from the surface before the step, with any arriving gas far away. An imaginary wavenumber is from DFT's curvature along a direction that the optimiser's model gave, so its size is a lower limit. Stiff vibrations are the harmonic ones above 1300 cm⁻¹, of the atoms around the reacting bonds alone. Where a molecule has no bound empty level, its LUMO is a state of its box. A d band's centre is taken from 10 eV below the Fermi level to 5 eV above. The dipole is the whole cell's, and is positive where its positive end is on top.", "in_order": [{"state": "the surface before the step", "is": "a minimum", "bonded_neighbours_Å": {"Pt60": "9 Pt at 2.77 to 2.79"}, "bader_charges_e": {"Pt60": -0.05}, "work_function_eV": 5.82, "d_band_centres_from_the_fermi_level_eV": {"Pt60": -2.43}, "dipole_e_Å": 0.0}, {"state": "the arriving gas", "is": "a molecule of RuC₁₀H₁₀", "lengths_Å": {"H71–C66": 1.08}, "stiff_vibrations_per_cm": [1384, 1389, 3216, 3227, 3237], "bonded_neighbours_Å": {"C66": "H71 1.08, C67 1.43, C70 1.43, Ru65 2.18", "H71": "C66 1.08"}, "bader_charges_e": {"C66": -0.11, "H71": 0.04}, "homo_lumo_gap_eV": {"r²SCAN+rVV10": 4.29}}, {"state": "the adsorbed complex", "is": "a minimum off the path, the lowest that was found with the gas whole, which may lie at another site", "energy_eV": -1.06, "lengths_Å": {"H71–C66": 1.08, "C66–Pt60": 2.82, "C68–Pt59": 2.82}, "stiff_vibrations_per_cm": [1356, 1359, 3195, 3205, 3217], "bonded_neighbours_Å": {"Pt59": "9 Pt at 2.77 to 2.81", "Pt60": "9 Pt at 2.77 to 2.81", "C66": "H71 1.08, C70 1.44, C67 1.44, Ru65 2.20", "C68": "H73 1.08, C67 1.44, C69 1.44, Ru65 2.20", "H71": "C66 1.08"}, "bader_charges_e": {"Pt59": -0.02, "Pt60": -0.02, "C66": -0.14, "C68": -0.14, "H71": 0.08, "sum over the atoms from the gas": 0.17}, "work_function_eV": 4.63, "dipole_e_Å": 0.71}, {"state": "the path's start", "is": "a minimum", "energy_eV": -1.76, "lengths_Å": {"H71–C66": 2.38, "H71–Pt60": 2.94, "C66–Pt60": 1.96}, "stiff_vibrations_per_cm": [1348, 1380, 3199, 3201], "bonded_neighbours_Å": {"Pt60": "C66 1.96, 9 Pt at 2.77 to 2.90", "C66": "C70 1.43, C67 1.44, Pt60 1.96, Ru65 2.36", "H71": "Pt56 1.69, Ru65 1.85"}, "bader_charges_e": {"Pt60": 0.11, "C66": -0.09, "H71": -0.03, "sum over the atoms from the gas": 0.35}, "work_function_eV": 3.76, "dipole_e_Å": 1.21, "other_bonds_since_the_reactants": "Pt56–H71 and Ru65–H71 formed"}, {"state": "the saddle", "is": "a saddle", "energy_eV": -0.99, "lengths_Å": {"H71–C66": 1.93, "H71–Pt60": 1.88, "C66–Pt60": 2.01}, "imaginary_wavenumber_per_cm": 74, "stiff_vibrations_per_cm": [1348, 3179, 3198], "bonded_neighbours_Å": {"Pt60": "H71 1.88, C66 2.01, 9 Pt at 2.81 to 2.97", "C66": "C70 1.44, C67 1.45, Pt60 2.01, Ru65 2.26", "H71": "Ru65 1.80, Pt60 1.88"}, "bader_charges_e": {"Pt60": 0.05, "C66": -0.14, "H71": 0.04, "sum over the atoms from the gas": 0.37}, "work_function_eV": 3.67, "dipole_e_Å": 1.25, "other_bonds_since_the_reactants": "Ru65–H71 formed"}, {"state": "the path's end", "is": "a minimum", "energy_eV": -1.46, "lengths_Å": {"H71–C66": 2.54, "H71–Pt60": 1.66, "C66–Pt60": 2.22}, "stiff_vibrations_per_cm": [1329, 1584, 3145, 3147], "bonded_neighbours_Å": {"Pt60": "H71 1.66, C66 2.22, 9 Pt at 2.79 to 3.03, Ru65 3.04", "C66": "C70 1.46, C67 1.47, Pt64 2.04, Pt60 2.22, Ru65 2.45", "H71": "Pt60 1.66, Ru65 1.87"}, "bader_charges_e": {"Pt60": 0.02, "C66": -0.13, "H71": -0.04, "sum over the atoms from the gas": 0.37}, "work_function_eV": 3.49, "dipole_e_Å": 1.36, "other_bonds_since_the_reactants": "Pt60–Ru65, Pt64–C66 and Ru65–H71 formed"}]}, "structures": {"about": "Positions in Å of the reacting groups and the atoms that hold them, with the vacuum along +z. The slab is periodic in its plane, so two bonded atoms may be printed a cell apart. The minima and saddles are r²SCAN+rVV10's.", "the path's start": "Pt56 4.18 4.00 12.91; Pt60 6.95 4.00 12.97; Pt64 9.74 4.00 12.79; Ru65 4.97 4.18 16.34; C66 6.84 4.01 14.92; C67 6.67 2.86 15.78; C68 6.77 3.30 17.13; C69 6.90 4.72 17.13; C70 6.89 5.16 15.77; H71 4.48 4.01 14.57; H72 6.57 1.84 15.44; H73 6.75 2.66 18.01; H74 6.99 5.36 18.00; H75 6.99 6.18 15.43; C76 2.76 3.83 16.11; C77 3.01 5.24 16.21; C78 3.61 5.49 17.47; C79 3.76 4.23 18.14; C80 3.22 3.20 17.29; H81 2.30 3.33 15.27; H82 2.77 5.97 15.45; H83 3.93 6.45 17.85; H84 4.20 4.07 19.11; H85 3.18 2.15 17.51", "the saddle": "Pt56 4.12 4.01 12.77; Pt60 6.93 4.04 13.03; Pt64 9.73 4.02 12.82; Ru65 6.24 4.26 16.39; C66 7.82 3.84 14.83; C67 7.62 2.70 15.69; C68 7.96 3.07 17.02; C69 8.31 4.46 17.02; C70 8.20 4.94 15.68; H71 5.94 4.25 14.62; H72 7.29 1.72 15.36; H73 7.94 2.42 17.88; H74 8.62 5.04 17.87; H75 8.40 5.95 15.34; C76 4.03 4.21 16.12; C77 4.47 5.58 16.22; C78 5.06 5.76 17.49; C79 5.00 4.51 18.18; C80 4.36 3.55 17.33; H81 3.52 3.77 15.27; H82 4.36 6.33 15.44; H83 5.50 6.67 17.87; H84 5.40 4.31 19.17; H85 4.17 2.52 17.56", "the path's end": "Pt56 4.13 4.03 12.75; Pt60 6.94 4.04 13.11; Pt64 9.72 4.04 12.93; Ru65 6.66 4.03 16.15; C66 8.58 4.01 14.61; C67 8.47 2.87 15.53; C68 8.58 3.30 16.87; C69 8.60 4.73 16.86; C70 8.51 5.16 15.51; H71 6.09 3.53 14.44; H72 8.44 1.83 15.21; H73 8.64 2.66 17.74; H74 8.66 5.37 17.72; H75 8.50 6.20 15.19; C76 4.48 3.54 16.08; C77 4.64 4.97 16.19; C78 5.34 5.23 17.40; C79 5.63 3.97 18.02; C80 5.08 2.93 17.21; H81 3.98 3.03 15.27; H82 4.30 5.70 15.47; H83 5.62 6.20 17.77; H84 6.15 3.83 18.96; H85 5.12 1.87 17.40"}, "notes_on_the_results": {"doubts": ["At the path's start C66–H71 parted already. No saddle was located for that, and one may lie higher.", "The program warned of the electronic state or energy of the lowest product (unconfirmed nonmagnetic state).", "Another proposed path, which might be lower, came to nothing in DFT. The path has a hump, at which no saddle was found.", "One of the potential's lowest adsorbed complexes reacted as DFT relaxed it, by this step or another, so there may be a way with no barrier, or a deeper well before the saddle.", "The barrier counts from the path's start, in which a bond has already changed, and which lies 0.70 eV below the whole adsorbed gas.", "The program warned of the electronic state or energy of the surface before the step (unconfirmed nonmagnetic state).", "The program warned of the electronic state or energy of the path's start (unconfirmed nonmagnetic state).", "The program warned of the electronic state or energy of the saddle (unconfirmed nonmagnetic state).", "The program warned of the electronic state or energy of the path's end (unconfirmed nonmagnetic state).", "The program warned of the electronic state or energy of the adsorbed complex (unconfirmed nonmagnetic state)."]}, "run_times": ["search for the step's paths with the learned potential PET-MAD and D3(BJ) (85 atoms): 2,735 s on 16 vCPUs (AMD EPYC).", "first guesses at the step's saddles with the learned potential PET-MAD and D3(BJ) (85 atoms): 266 s on 16 vCPUs (AMD EPYC).", "searches for saddles and their ends with a learned potential, and not DFT, 3 runs (85 atoms): 40 to 533 s each on one shared H100.", "turning groups about their bonds, with no energies: 2 s on 4 vCPUs (Intel Xeon).", "relaxations with a learned potential, and not DFT, 2 runs (85 atoms): 33 to 37 s each on one shared H100.", "checks of the proposed structures with the learned potential PET-MAD and D3(BJ), 2 runs (85 atoms): 18 to 133 s each on 8 vCPUs (AMD EPYC, Intel Xeon).", "r²SCAN+rVV10 relaxation in our DFT code, with the learned potential PET-MAD choosing the steps, 7 runs (64 to 85 atoms): 159 to 2,168 s each on 16 vCPUs (AMD EPYC, Intel Xeon).", "r²SCAN+rVV10 single point in our DFT code, with a search for lower electronic states, 10 runs (64 to 85 atoms): 2,617 to 4,508 s each on 16 vCPUs (AMD EPYC, Intel Xeon).", "r²SCAN+rVV10 relaxation of a molecule in our DFT code, with the learned potential PET-MAD choosing the steps (21 atoms): 27 s on 8 vCPUs (AMD EPYC).", "r²SCAN+rVV10 single point of a molecule in our DFT code, with a search for lower electronic states (21 atoms): 43 s on 8 vCPUs (AMD EPYC).", "r²SCAN+rVV10 search for saddles and their ends in our DFT code, with the learned potential PET-MAD choosing the steps (85 atoms): 21,582 s on 16 vCPUs (AMD EPYC).", "search for the lowest product with the learned potential PET-MAD and D3(BJ) (85 atoms): 571 s on 16 vCPUs (AMD EPYC).", "rev-vdW-DF2 single point in our DFT code, with a search for lower electronic states, 3 runs (64 to 85 atoms): 528 to 949 s each on 16 vCPUs (AMD EPYC).", "RPBE single point in our DFT code, with a search for lower electronic states, 3 runs (64 to 85 atoms): 402 to 1,612 s each on 16 vCPUs (AMD EPYC, Intel Xeon).", "rev-vdW-DF2 single point of a molecule in our DFT code, with a search for lower electronic states (21 atoms): 36 s on 8 vCPUs (AMD EPYC).", "RPBE single point of a molecule in our DFT code, with a search for lower electronic states (21 atoms): 23 s on 8 vCPUs (AMD EPYC).", "rev-vdW-DF2 single points on 3 structures in our DFT code, with a search for lower electronic states (85 atoms): 2,815 s on 16 vCPUs (Intel Xeon).", "RPBE single points on 3 structures in our DFT code, with a search for lower electronic states (85 atoms): 2,287 s on 16 vCPUs (AMD EPYC).", "r²SCAN+rVV10 force constants by finite differences in our DFT code, 5 runs (64 to 85 atoms): 254 to 3,936 s each on 16 vCPUs (AMD EPYC, Intel Xeon).", "r²SCAN+rVV10 force constants by finite differences in our DFT code (21 atoms): 226 s on 8 vCPUs (AMD EPYC)."]}